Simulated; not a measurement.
{"formula": "NiGa2O4", "space_group": "Imma", "property": "refractive index and optical absorption", "method": {"name": "r²SCAN+U by independent particles, moved to HSE06's gap, without excitons, local fields, phonons or spin–orbit coupling", "program": "dft", "known_error": "We have no test on magnets, and in our tests on 54 other crystals with direct gaps over 1.2 eV, it missed the refractive index measured below the gap by 3% on average."}, "notes": ["In a magnet one shift for all transitions is crude, and those within an ion's own shell, which colour many such crystals, are missing.", "The onsets share the error of HSE06's gap. In our tests on 44 magnetic insulators of 3d metals, HSE06 missed the measured gap, mostly an edge of absorption, by 0.7 eV on average, and was usually too wide.", "The remaining notes are on the crystal's structure and ground state.", "In our tests on oxides of divalent Mn or Ni, the gap in r²SCAN with a U was mostly too narrow, by up to 1.8 eV.", "r²SCAN+U can choose the wrong magnetic order, or give one to a crystal that really has none."], "caution": "The crystal's structure or ground state is in some doubt; see the notes after the results.", "values": {"refractive_index_at_long_wavelengths": 1.94, "electronic_permittivity": 3.74, "refractive_index_at_589_nm": 1.97, "refractive_index_at_589_nm_by_polarisation": {"along a": 1.96, "along b": 1.98, "along c": 1.97}, "birefringence_at_long_wavelengths": 0.013, "birefringence_at_589_nm": 0.014, "abbe_number": 37, "onset_of_direct_absorption_at_1_per_μm_eV": 4.48, "onset_above_band_gap_eV": 1.36, "onset_of_direct_absorption_at_10_per_μm_eV": 5.11, "direct_absorption_at_589_nm_per_μm": 0, "efficiency_of_an_ideal_solar_cell_0.5_μm_thick_by_direct_absorption_percent": 0.2}, "structure": {"cell": {"a": 5.79, "b": 5.909, "c": 8.256}, "sites": [["Ni", "4c", 0.25, 0.25, 0.25], ["Ga", "4a", 0, 0, 0], ["Ga", "4e", 0, 0.25, 0.6328], ["O", "8h", 0, 0.0066, 0.237], ["O", "8i", 0.2351, 0.25, 0.0005]], "relaxed_in": "r²SCAN+U (U = 2.4 eV on Ni)", "starting_structure": "a calculated one from the Materials Project"}, "ground_state": {"method": "r²SCAN+U", "program": "dft", "energy_above_hull_meV_per_atom": 6, "magnetic_order": "antiferromagnetic"}, "notes_on_the_results": {"notes": ["Every transition is moved up by 1.07 eV, which makes the least direct gap 3.12 eV, as in HSE06. That is also its band gap.", "The transition across r²SCAN+U's least direct gap is forbidden or nearly so: its Kane energy 2|p|²/m is under 0.01 eV. The first transition at that point whose mean Kane energy is 1 eV or more lies 1.39 eV higher.", "Direct absorption that is under 1 per μm, but can still matter in a thick piece, begins at the least direct gap of 3.12 eV.", "Some polarisation reaches 1 per μm at 4.42 eV, and at 4.61 eV all of them do, a spread of 0.20 eV. By axis, it is first reached at 4.42 eV along a, 4.50 eV along b and 4.61 eV along c.", "Up to 10 eV, the mean ε₂, smoothed, has peaks of 2.1 at 5.9 eV, 2.8 at 7.7 eV and 3.1 at 8.6 eV.", "Sunlight (AM1.5G) offers 1.3 mA/cm² above the band gap of 3.12 eV, of which a film 500 nm thick on a mirror, with no reflection at its front, absorbs 0.1. With only the radiative loss of a perfect absorber with that gap, a film's efficiency would be 0.2%.", "The remaining notes are on the crystal's structure and ground state.", "The crystal lies 6 meV per atom above another structure of this formula, one from OQMD in space group P4_122."]}, "run_times": {"this_property": ["HSE06 single point (28 atoms, 24 k-points, spin-polarised): 3.9 min on 16 vCPUs (AMD EPYC).", "r²SCAN+U single point with independent-particle optics, 2 runs (28 atoms, 150 k-points, spin-polarised): 1.7 min (1 k-point for the optics, 57 empty bands) and 18 min (89 empty bands) on 16 vCPUs.", "Together these used 6.2 vCPU-hours."]}}